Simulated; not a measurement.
{"series": "Loss of O from W(O)Z4 as an atom, in the gas", "what_changes": "the ligand Z, which stays", "about": "These values are gathered from the members' own records, and the series may have further members that aren't given here. A pair of members is compared in the methods that have both. The methods disagree on it if two put it in opposite orders, each by more than any stated margin, and it's otherwise too close to tell if one is within that margin. Signs are counted likewise. A percentage is null where the mean size is within the margin. Agreement between methods doesn't show that they're right.", "quantities": [{"quantity": "the reaction's enthalpy at 298 K, in kJ/mol", "methods_and_checks": ["Single points, in Gaussian bases, on PBE0-D3(BJ) structures, with shared vibrational and spin–orbit terms. CCSD(T) is in a triple-zeta basis, with MP2's correction to quadruple zeta. A member may never have been made. The check that follows covers only the members that are marked as within it. On 30 measured transition metals' bond enthalpies (nearly all to F, Cl or methyl, and none of them to Zr or Hf), ωB97M-V is off by a mean of 18 kJ/mol (4.8%), and passes the marks that were set beforehand."], "members": [{"member": "WOF4 (Z = F)", "ωB97M-V": 666.0, "PBE0-D3(BJ)": 687.9, "r²SCAN-D4": 727.0, "ωB97M(2)": 695.9, "CCSD(T)": 689.8}, {"member": "WOCl4 (Z = Cl)", "note": "ωB97M-V's reaction energy is 35 kJ/mol below CCSD(T)'s 605 (both electronic), so the main value is unsure.", "ωB97M-V": 558.9, "PBE0-D3(BJ)": 569.1, "r²SCAN-D4": 610.4, "ωB97M(2)": 608.0, "CCSD(T)": 593.8}, {"member": "WOBr4 (Z = Br)", "note": "ωB97M-V's reaction energy is 35 kJ/mol below CCSD(T)'s 582 (both electronic), so the main value is unsure.", "ωB97M-V": 539.0, "PBE0-D3(BJ)": 551.4, "r²SCAN-D4": 590.2, "ωB97M(2)": 588.9, "CCSD(T)": 573.5}], "agreement": {"margin": 4.0, "all methods": {"on_each_member's_sign": {"agree": 3, "disagree": 0}, "on_each_pair's_order": {"agree": 3, "disagree": 0}}, "PBE0-D3(BJ) against ωB97M-V": {"on_each_member's_sign": {"agree": 3, "disagree": 0}, "on_each_pair's_order": {"agree": 3, "disagree": 0}, "mean_difference": 14.8, "mean_absolute_difference_as_percent_of_the_mean_size": 2.5, "mean_absolute_difference_in_changes_between_members_as_percent_of_their_mean_size": 9.2}, "r²SCAN-D4 against ωB97M-V": {"on_each_member's_sign": {"agree": 3, "disagree": 0}, "on_each_pair's_order": {"agree": 3, "disagree": 0}, "mean_difference": 54.6, "mean_absolute_difference_as_percent_of_the_mean_size": 9.3, "mean_absolute_difference_in_changes_between_members_as_percent_of_their_mean_size": 7.7}, "ωB97M(2) against ωB97M-V": {"on_each_member's_sign": {"agree": 3, "disagree": 0}, "on_each_pair's_order": {"agree": 3, "disagree": 0}, "mean_difference": 43.0, "mean_absolute_difference_as_percent_of_the_mean_size": 7.3, "mean_absolute_difference_in_changes_between_members_as_percent_of_their_mean_size": 15.7}, "CCSD(T) against ωB97M-V": {"on_each_member's_sign": {"agree": 3, "disagree": 0}, "on_each_pair's_order": {"agree": 3, "disagree": 0}, "mean_difference": 31.1, "mean_absolute_difference_as_percent_of_the_mean_size": 5.3, "mean_absolute_difference_in_changes_between_members_as_percent_of_their_mean_size": 8.7}}}, {"quantity": "the length of the bond that breaks, in Å", "methods_and_checks": ["Relaxed in PBE0-D3(BJ), in the DFT code. On 33 measured gas-phase bond lengths, PBE0-D3(BJ) is off by a mean of 0.009 Å (0.5%), and passes the marks that were set beforehand."], "members": [{"member": "WOF4 (Z = F)", "PBE0-D3(BJ)": 1.666}, {"member": "WOCl4 (Z = Cl)", "PBE0-D3(BJ)": 1.662}, {"member": "WOBr4 (Z = Br)", "PBE0-D3(BJ)": 1.661}]}]}